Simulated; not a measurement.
{"material": "amorphous SiO₂/largely crystalline HfO₂ with an oxide layer of 75% Tm and 25% In", "family": "dipole layers between amorphous silica and largely crystalline hafnia", "design": {"dopant": "Tm", "codopant": "In", "share": 25}, "added_cations_1e14_per_cm2": {"In": 1.81, "Tm": 5.44}, "method": "Learned potentials made this structure. NEP89 quenched the two films, and PET-MAD relaxed them, and then, with every mass set to 25 u, melted the middle of the stack at 5000 K, held it at 3200 K for 4.5 ps, cooled it to 1400 K in 9 ps and then to 100 K, and relaxed it. r²SCAN in our DFT code at 500 eV (PAW, Γ point, dipole correction) then relaxed it for up to 12 steps, towards 0.12 eV/Å. Atoms tagged 0 stayed where the potentials put them, and those tagged 2 moved as one body. The undoped stacks' and crystalline oxides' values were calculated beforehand in our DFT code, with the same PAW files. A threshold shift is the vacuum step of a blank, which is the same stack with a layer of HfO₂, less this stack's. The learned potential is poor for open 4f shells, so it melted Lu in place of Tm, and only the DFT relaxation tells the two apart. There Tm is trivalent, with its 4f electrons held in the core, so their levels are left out of the gap.", "check_against_measurements": "This method missed its check: for six elements, differences between mean shifts were 0.32 V off, where 0.25 was allowed and predicting no change gives 0.44. That supports a large change's direction, and not its size. The other quantities are unchecked. No measured shift was compared for In. No measured shift was compared for Tm.", "limits": "There is no silicon channel, gate metal or fixed charge, and the layer was put at the interface by hand. The potentials have no explicit long-range electrostatics. PET-MAD's energies favour large dipoles more than r²SCAN's do, so it probably exaggerates differences between layers. The slab's free faces can set its gap. The melt's height is fixed by an assumed volume for each oxide, which the added thickness mostly repeats.", "note": "This is one small glass. Its step scatters from glass to glass by 0.6 to 1.2 V, depending on the layer, so only the mean of many is a prediction. A state's shares are as our DFT code divides it among the atoms, and another division would give other shares.", "caution": "Some of these results are doubtful; see the notes after them.", "zero_of_the_shifts": "The blank only adds HfO₂ to HfO₂, which should shift nothing, yet its vacuum step lies 0.26 ± 0.05 V from that of the stack with no layer, for an unknown cause. So the zero of these shifts is unsure by about that much, and those from the blank were mostly more negative than the measured ones. This layer's mean shift is negative from the blank and positive from the stack with no layer, so the calculation doesn't show which way it moves a threshold.", "threshold_shift_of_all_cells_V": {"mean": -0.171, "standard_error": 0.075, "cells": 128, "mean_from_the_stack_with_no_layer": 0.094}, "r2SCAN": {"vacuum_step_hafnia_less_silica_eV": -1.526, "slab_gap_eV": 2.976, "highest_filled_state_shares": {"O": 0.95, "Si": 0.01, "Hf": 0.01, "Tm": 0.02, "In": 0.01}, "lowest_empty_state_shares": {"O": 0.51, "Si": 0.04, "Hf": 0.0, "Tm": 0.04, "In": 0.41}, "threshold_shift_V": 0.424, "largest_force_left_eV_per_angstrom": 0.099, "dopants": {"In": {"effective_coordination_number": 3.92, "oxygen_bond_angstrom": 2.084, "share_of_its_oxygens_on_Si": 0.33, "share_of_its_oxygens_on_Hf": 0.33}, "Tm": {"effective_coordination_number": 5.0, "oxygen_bond_angstrom": 2.183, "share_of_its_oxygens_on_Si": 0.65, "share_of_its_oxygens_on_Hf": 0.35}}, "Si_O_Si_bridges": 40, "oxygens_on_one_Si": 16, "O_O_bonds": 0}, "structure_from_the_learned_potentials": {"cell_angstrom": [10.5, 10.5, 29.0], "elements": "O Si O Si O O Si Si O Si O Si O O O O Si O O O O Si Si O O O Si O O O O O Si O O O O Si O O O O Si O O Si Si Si O O O Si O O Si O O O O O O Si Si O O O O O Si Si Si Si O O O O O Hf O Hf O Hf O O O O Hf O O O Hf O O O Hf Hf O O O O O Hf O O O Hf O O O O O Hf Hf Hf Hf Hf Hf O O Hf O O O O Hf Hf O Hf O O Hf O Hf O O O O Hf Hf Hf O O O O O Tm O Tm O Tm O O Tm O O Tm O O Tm In O In O O", "tags": "11000111100000111010100001100110101010001001010000001100100111111111110012121112111122121221121111122122122212211212212221221212222211112212121111111111111111111111", "positions_angstrom": [[5.208, 0.663, 12.556], [8.88, 0.049, 14.926], [5.775, 4.204, 5.565], [0.482, 7.724, 6.208], [7.397, 4.171, 7.575], [2.886, 3.739, 9.987], [6.636, 1.186, 13.207], [0.924, 8.937, 14.727], [6.373, 5.784, 13.075], [7.151, 4.893, 6.128], [1.87, 5.605, 8.444], [2.647, 4.184, 8.454], [4.549, 8.046, 6.466], [10.038, 4.964, 7.44], [6.998, 2.416, 9.665], [7.001, 5.272, 10.558], [6.309, 6.606, 9.907], [0.224, 9.252, 5.664], [7.516, 7.693, 9.754], [6.677, 8.81, 7.579], [7.409, 10.469, 14.114], [1.114, 0.074, 6.116], [10.056, 5.0, 5.808], [2.691, 8.866, 8.369], [0.391, 0.531, 7.485], [0.875, 7.268, 11.862], [5.14, 6.818, 12.721], [0.072, 7.45, 7.784], [1.223, 1.496, 5.335], [10.054, 6.074, 9.854], [3.25, 0.646, 9.899], [8.544, 4.627, 5.304], [2.64, 9.672, 9.812], [0.797, 4.043, 5.328], [3.692, 6.277, 13.086], [3.434, 2.932, 5.62], [7.036, 10.286, 9.91], [5.918, 7.465, 7.097], [4.088, 4.281, 7.719], [10.306, 6.548, 5.326], [8.855, 6.404, 12.091], [8.363, 1.619, 7.67], [0.286, 5.98, 8.464], [0.535, 4.74, 11.838], [2.669, 10.062, 6.17], [7.639, 5.294, 12.086], [9.507, 0.617, 8.292], [7.537, 9.067, 8.925], [5.611, 6.534, 8.39], [2.092, 7.518, 6.156], [8.942, 9.605, 8.397], [4.738, 3.371, 6.522], [8.558, 9.541, 16.183], [9.368, 1.124, 9.875], [7.131, 2.637, 8.059], [1.788, 3.089, 7.582], [8.146, 4.041, 12.891], [5.706, 2.26, 7.293], [6.842, 6.506, 6.16], [5.445, 8.131, 13.707], [3.213, 8.818, 11.21], [7.795, 1.169, 10.39], [1.642, 8.654, 11.762], [5.314, 7.116, 11.102], [1.892, 9.234, 13.303], [1.108, 9.558, 10.5], [7.238, 5.368, 18.034], [7.677, 1.381, 11.975], [4.415, 0.584, 16.469], [10.3, 6.073, 11.437], [1.808, 2.898, 5.944], [3.081, 8.616, 6.804], [0.725, 7.364, 14.75], [1.946, 8.926, 23.692], [7.016, 8.039, 17.797], [5.447, 8.923, 23.688], [8.863, 7.902, 19.693], [0.168, 6.79, 19.521], [8.991, 5.372, 19.978], [3.697, 2.526, 23.254], [0.25, 5.482, 17.872], [3.688, 1.402, 19.631], [6.265, 2.442, 14.156], [5.351, 9.747, 16.321], [3.7, 3.996, 21.863], [7.199, 3.994, 21.872], [5.606, 4.107, 17.993], [1.955, 6.482, 23.636], [4.967, 2.043, 16.855], [0.196, 3.998, 21.875], [7.196, 2.521, 23.258], [1.955, 0.091, 19.951], [5.319, 0.078, 20.026], [8.946, 6.482, 23.643], [3.681, 6.676, 19.539], [0.198, 1.479, 19.543], [8.97, 2.618, 19.824], [7.154, 0.049, 18.283], [1.886, 7.872, 19.682], [1.95, 3.674, 23.684], [7.201, 1.269, 21.672], [5.454, 9.232, 18.434], [3.705, 6.524, 21.678], [0.189, 1.272, 21.677], [0.098, 8.121, 17.89], [5.449, 5.113, 22.16], [0.194, 9.244, 21.878], [7.2, 6.522, 21.681], [0.149, 2.9, 17.962], [3.695, 9.244, 21.871], [8.945, 3.673, 23.692], [8.914, 4.067, 18.331], [1.913, 4.168, 18.18], [3.698, 7.775, 23.265], [1.825, 9.26, 18.116], [0.196, 7.777, 23.271], [8.947, 5.114, 22.168], [2.119, 2.649, 19.504], [5.448, 1.23, 23.624], [7.197, 7.774, 23.268], [3.696, 1.269, 21.672], [9.016, 0.122, 20.015], [7.199, 9.241, 21.874], [5.448, 6.48, 23.637], [8.931, 9.408, 18.291], [0.195, 2.526, 23.262], [3.713, 5.147, 18.12], [5.448, 10.358, 22.155], [0.199, 6.524, 21.686], [8.945, 8.925, 23.696], [1.945, 10.361, 22.161], [5.444, 3.672, 23.684], [7.162, 6.696, 19.545], [1.742, 9.453, 16.009], [5.277, 2.624, 19.507], [3.705, 8.146, 18.054], [1.945, 1.234, 23.628], [8.945, 10.361, 22.162], [7.176, 1.556, 19.554], [1.95, 5.114, 22.162], [5.508, 4.461, 15.976], [8.943, 1.231, 23.635], [0.148, 0.144, 18.049], [5.493, 5.334, 19.954], [0.777, 4.616, 14.778], [0.28, 2.858, 15.779], [1.887, 5.381, 19.987], [7.376, 4.349, 14.864], [2.417, 3.267, 16.452], [4.075, 9.733, 13.526], [10.113, 9.757, 14.203], [3.718, 0.762, 15.02], [4.232, 2.999, 15.023], [9.052, 4.134, 16.233], [7.297, 2.875, 17.996], [2.042, 4.962, 13.171], [3.565, 0.218, 17.867], [5.464, 7.833, 19.873], [6.948, 8.244, 15.541], [10.048, 6.05, 15.746], [3.177, 3.098, 13.009], [3.434, 2.221, 11.184], [9.303, 1.539, 15.177], [8.075, 6.518, 15.27]]}, "structure_after_r2SCAN": {"cell_angstrom": [10.5, 10.5, 29.0], "elements": "O Si O Si O O Si Si O Si O Si O O O O Si O O O O Si Si O O O Si O O O O O Si O O O O Si O O O O Si O O Si Si Si O O O Si O O Si O O O O O O Si Si O O O O O Si Si Si Si O O O O O Hf O Hf O Hf O O O O Hf O O O Hf O O O Hf Hf O O O O O Hf O O O Hf O O O O O Hf Hf Hf Hf Hf Hf O O Hf O O O O Hf Hf O Hf O O Hf O Hf O O O O Hf Hf Hf O O O O O Tm O Tm O Tm O O Tm O O Tm O O Tm In O In O O", "tags": "11000111100000111010100001100110101010001001010000001100100111111111110012121112111122121221121111122122122212211212212221221212222211112212121111111111111111111111", "positions_angstrom": [[5.124, 0.306, 12.389], [8.756, -0.648, 14.6], [5.775, 4.204, 5.565], [0.482, 7.724, 6.208], [7.397, 4.171, 7.575], [2.877, 3.742, 9.977], [6.541, 0.756, 13.078], [0.768, 8.28, 14.437], [6.177, 5.42, 12.924], [7.151, 4.893, 6.128], [1.87, 5.605, 8.444], [2.647, 4.184, 8.454], [4.549, 8.046, 6.466], [10.038, 4.964, 7.44], [7.01, 2.411, 9.669], [6.972, 5.167, 10.431], [6.335, 6.554, 9.859], [0.224, 9.252, 5.664], [7.506, 7.689, 9.764], [6.677, 8.81, 7.579], [7.271, 9.939, 13.848], [1.114, 0.074, 6.116], [10.056, 5.0, 5.808], [2.691, 8.866, 8.369], [0.391, 0.531, 7.485], [0.727, 7.106, 11.648], [5.024, 6.527, 12.557], [0.072, 7.45, 7.784], [1.223, 1.496, 5.335], [9.925, 5.93, 9.781], [3.139, 0.608, 9.877], [8.544, 4.627, 5.304], [2.548, 9.642, 9.778], [0.797, 4.043, 5.328], [3.521, 6.156, 12.864], [3.434, 2.932, 5.62], [6.995, 10.291, 9.846], [5.918, 7.465, 7.097], [4.088, 4.281, 7.719], [10.306, 6.548, 5.326], [8.712, 6.181, 12.063], [8.363, 1.619, 7.67], [0.286, 5.98, 8.464], [0.381, 4.572, 11.805], [2.669, 10.062, 6.17], [7.524, 5.041, 11.981], [9.507, 0.617, 8.292], [7.537, 9.067, 8.925], [5.611, 6.534, 8.39], [2.092, 7.518, 6.156], [8.942, 9.605, 8.397], [4.738, 3.371, 6.522], [8.344, 9.001, 15.942], [9.365, 1.112, 9.875], [7.131, 2.637, 8.059], [1.788, 3.089, 7.582], [7.98, 3.736, 12.719], [5.706, 2.26, 7.293], [6.842, 6.506, 6.16], [5.396, 7.783, 13.549], [3.082, 8.693, 11.106], [7.785, 1.138, 10.368], [1.481, 8.484, 11.594], [5.266, 6.982, 11.008], [1.711, 8.924, 13.164], [0.997, 9.489, 10.4], [6.988, 4.616, 17.751], [7.633, 1.166, 11.955], [4.136, -0.067, 16.247], [10.145, 5.89, 11.362], [1.808, 2.898, 5.944], [3.081, 8.616, 6.804], [0.797, 6.672, 14.396], [1.658, 8.119, 23.393], [6.764, 7.321, 17.51], [5.158, 8.117, 23.388], [8.605, 7.13, 19.405], [-0.125, 5.999, 19.247], [8.712, 4.586, 19.693], [3.409, 1.72, 22.955], [-0.002, 4.687, 17.645], [3.432, 0.649, 19.343], [6.147, 1.936, 14.106], [5.093, 9.117, 16.078], [3.411, 3.189, 21.564], [6.91, 3.188, 21.573], [5.338, 3.361, 17.786], [1.667, 5.676, 23.337], [4.656, 1.377, 16.74], [-0.092, 3.192, 21.576], [6.908, 1.715, 22.959], [1.687, -0.696, 19.664], [5.002, -0.723, 19.731], [8.658, 5.675, 23.344], [3.39, 5.921, 19.249], [-0.067, 0.699, 19.26], [8.709, 1.834, 19.535], [6.875, -0.713, 18.039], [1.573, 7.094, 19.371], [1.662, 2.868, 23.384], [6.912, 0.463, 21.373], [5.167, 8.47, 18.147], [3.417, 5.718, 21.378], [-0.099, 0.466, 21.378], [-0.206, 7.274, 17.49], [5.161, 4.307, 21.861], [-0.094, 8.438, 21.579], [6.911, 5.716, 21.382], [-0.11, 2.108, 17.676], [3.407, 8.437, 21.572], [8.656, 2.867, 23.392], [8.645, 3.284, 18.033], [1.643, 3.388, 17.954], [3.41, 6.969, 22.965], [1.542, 8.504, 17.836], [-0.092, 6.971, 22.972], [8.658, 4.308, 21.868], [1.837, 1.866, 19.262], [5.16, 0.424, 23.325], [6.908, 6.968, 22.969], [3.407, 0.463, 21.373], [8.735, -0.66, 19.735], [6.91, 8.435, 21.574], [5.16, 5.673, 23.338], [8.646, 8.654, 18.019], [-0.093, 1.72, 22.963], [3.423, 4.394, 17.882], [5.159, 9.551, 21.856], [-0.09, 5.718, 21.387], [8.656, 8.119, 23.397], [1.657, 9.555, 21.861], [5.156, 2.866, 23.385], [6.899, 5.935, 19.251], [1.437, 8.81, 15.783], [5.029, 1.856, 19.326], [3.417, 7.393, 17.763], [1.657, 0.428, 23.329], [8.657, 9.555, 21.862], [6.91, 0.799, 19.285], [1.661, 4.308, 21.862], [5.228, 3.866, 15.806], [8.654, 0.425, 23.336], [-0.132, -0.67, 17.81], [5.232, 4.552, 19.659], [0.619, 4.133, 14.733], [0.09, 2.26, 15.476], [1.605, 4.605, 19.727], [7.147, 3.876, 14.702], [2.184, 2.533, 16.229], [3.972, 9.305, 13.221], [9.803, 8.794, 13.914], [3.488, 0.2, 14.79], [3.985, 2.42, 14.861], [8.81, 3.428, 15.97], [7.014, 2.12, 17.736], [1.824, 4.892, 13.21], [3.241, -0.519, 17.581], [5.185, 7.046, 19.566], [6.77, 7.689, 15.293], [9.921, 5.562, 15.647], [2.99, 2.936, 12.975], [3.266, 2.172, 11.139], [9.42, 0.762, 14.694], [7.977, 5.982, 15.116]]}, "notes_on_the_results": {"known_limit": "Where our DFT code holds a lanthanide's 4f shell in the core, it uses pslibrary's PAW files with an added f projector. That projector was set by agreement with VASP, so a repeat in VASP isn't wholly independent. "}, "run_times": ["melt and quench of 2 cells with the learned potential PET-MAD, 64 runs (164 atoms): 2,062 to 6,628 s each on 4 vCPUs (AMD EPYC, Intel Xeon).", "r²SCAN relaxation in our DFT code, 128 runs (164 atoms): 166 to 1,168 s each on 16 vCPUs (AMD EPYC, Intel Xeon).", "HSE06 single point in our DFT code, 4 runs (164 atoms): 522 to 1,091 s each on 16 vCPUs (AMD EPYC, Intel Xeon)."]}